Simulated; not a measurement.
{"formula": "AgBr", "space_group": "Fm-3m", "property": "the optical frequencies, with the atoms that move in each", "method": {"name": "lattice dynamics at Γ, starting from the crystal as relaxed in revTPSS", "program": "VASP 6.6.1", "run_in": "revTPSS", "as_run": ["VASP calculated the vibrations at Γ from displacements in revTPSS, for the relaxed crystal."], "in_general": "The harmonic frequencies at the zone centre of the primitive cell are calculated in the ground state's own method and magnetic order, for a metal or an insulator. They leave out the longitudinal shift, anharmonicity and the rest of the zone, so they can't show that a crystal is stable. Against 15 or more crystals' measurements, r²SCAN's and HSE06's highest frequency was typically 2 or 3% off, more if soft. Our DFT code gives the force constants, or VASP the forces on displaced atoms, from which our own scripts take them. The scripts impose the crystal's symmetry and the acoustic sum rule, and find the modes."}, "notes": ["VASP calculated the vibrations at Γ from displacements in revTPSS, for the relaxed crystal."], "structure": {"cell": {"a": 5.748}, "sites": [["Ag", "4a", 0, 0, 0], ["Br", "4b", 0.5, 0.5, 0.5]], "relaxed_in": "revTPSS", "starting_structure": "a measured one from the Crystallography Open Database"}, "values": {"lowest_optical_vibration_at_Γ_in_cm⁻¹": 87, "highest_vibration_at_Γ_without_the_longitudinal_shift_in_cm⁻¹": 87}, "notes_on_the_results": {"notes": ["Optical vibrations at Γ in cm⁻¹: 87 (×3). Its kinetic energy is 57% Br and 43% Ag. In a polar crystal these are the transverse frequencies.", "Each element's frequency in cm⁻¹, if one of its atoms moved in every primitive cell, all in step, with the other atoms held, as a root mean square over sites and directions: Ag 57 and Br 66. The root mean square of all the frequencies at Γ, with the three acoustic ones as zero, is 61 cm⁻¹."]}, "run_times": {"this_calculation": ["VASP, revTPSS forces in one displaced cell for Γ phonons, 2 runs (2 atoms, 7×7×7 k-mesh): 30 s each on 16 vCPUs (Intel Xeon)."]}}